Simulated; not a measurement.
{"formula": "RbTbS2", "space_group": "R-3m", "property": "Seebeck coefficient against doping and temperature", "of": {"carriers": "holes"}, "method": {"name": "Boltzmann equation at a constant relaxation time, on HSE06's bands without spin–orbit coupling, as our own script fitted them to its levels and r²SCAN's", "program": "Our DFT code and BoltzTraP2 26.3.1", "known_error": "In our only tests with gaps over 1 eV in r²SCAN, on three oxides and TiCoSb, whose gaps reach 2.2 eV, it fell short of all 14 measured coefficients, typically by a third. Those tests were with spin–orbit coupling."}, "notes": ["BoltzTraP2 interpolated the bands from 284 k-points that symmetry leaves distinct, and misses further points near the edges by about 2 meV.", "Each mass is that of one parabolic band with as many holes and the same conductivity or Seebeck coefficient.", "The values without an axis are for grains of all orientations side by side.", "While one sign of carrier conducts, the coefficient depends on how the relaxation time changes with energy, and not on its length. The second set of values has scattering in proportion to the density of states, which in doped crystals missed measurements by more, nearly always falling short, and sometimes had the wrong sign.", "Doping only moves the Fermi level in the static crystal's bands, which is crude at 10²¹ per cm³. Phonon drag and polarons are left out, and whether the crystal can be so doped or so heated isn't calculated.", "The remaining notes are on the crystal's structure and ground state.", "Tb is calculated as trivalent, with its 4f electrons held in the core, so their moment and levels are left out. Its PAW file is pslibrary's, regenerated with an added f projector that was set by agreement with VASP.", "The gap in r²SCAN+rVV10 is usually too narrow, but the 4f levels that are left out, above all Pr's and Tb's, can really lie inside a wide gap, and make the real one narrower still."], "caution": "Some of these results are doubtful; see the notes after them.", "values": {"net_doping_per_cm3": [1e+18, 1e+19, 1e+20, 1e+21], "seebeck_coefficient_microvolt_per_K": {"300 K": [564, 367, 181, 41], "600 K": [654, 456, 262, 100], "900 K": [719, 521, 325, 155]}, "seebeck_coefficient_with_scattering_by_density_of_states_microvolt_per_K": {"300 K": [500, 305, 128, 8], "600 K": [594, 396, 204, 35], "900 K": [648, 450, 254, 75]}, "seebeck_coefficient_by_axis_microvolt_per_K": {"a": {"300 K": [566, 370, 184, 39], "600 K": [655, 457, 262, 94], "900 K": [715, 517, 321, 149]}, "c": {"300 K": [526, 328, 139, 101], "600 K": [651, 454, 269, 198], "900 K": [769, 571, 381, 228]}}, "conductivity_over_relaxation_time_1e18_per_ohm_m_s": {"300 K": [0.034, 0.34, 3.3, 24], "600 K": [0.028, 0.28, 2.7, 21], "900 K": [0.023, 0.23, 2.2, 18]}, "conductivity_over_relaxation_time_by_axis_1e18_per_ohm_m_s": {"a": {"300 K": [0.047, 0.47, 4.6, 35], "600 K": [0.04, 0.4, 3.9, 29], "900 K": [0.032, 0.32, 3.1, 25]}, "c": {"300 K": [0.0073, 0.071, 0.61, 2.1], "600 K": [0.0047, 0.047, 0.43, 3.5], "900 K": [0.0043, 0.042, 0.42, 4.1]}}, "fermi_level_below_the_valence_band_top_eV": {"300 K": [-0.1, -0.04, 0.03, 0.18], "600 K": [-0.27, -0.15, -0.02, 0.15], "900 K": [-0.46, -0.28, -0.1, 0.12]}, "conductivity_mass_in_electron_masses": {"300 K": [0.83, 0.83, 0.86, 1.2], "600 K": [1.0, 1.0, 1.0, 1.4], "900 K": [1.2, 1.2, 1.3, 1.6]}, "seebeck_mass_in_electron_masses": {"300 K": [1.7, 1.7, 1.8, 1.4], "600 K": [1.7, 1.7, 1.7, 1.8], "900 K": [1.9, 1.9, 1.9, 2.1]}, "highest_power_factor_over_relaxation_time_1e10_W_per_m_K2_s": {"300 K": 11, "600 K": 24, "900 K": 43}, "doping_at_that_power_factor_per_cm3": {"300 K": 2e+20, "600 K": 4e+20, "900 K": 1e+21}, "seebeck_coefficient_at_that_power_factor_microvolt_per_K": {"300 K": 144, "600 K": 161, "900 K": 155}, "gap_of_these_bands_eV": 3.18}, "structure": {"cell": {"a": 4.058, "c": 22.838}, "sites": [["Rb", "3a", 0, 0, 0], ["Tb", "3b", 0, 0, 0.5], ["S", "6c", 0, 0, 0.2315]], "relaxed_in": "r²SCAN+rVV10", "starting_structure": "a measured one from the Crystallography Open Database"}, "ground_state": {"method": "r²SCAN+rVV10", "program": "our DFT code", "energy_above_hull_meV_per_atom": 0, "magnetic_order_without_4f_moments": "none"}, "notes_on_the_results": {"notes": ["The bands are r²SCAN's, corrected by a fit to HSE06's own levels at 56 k-points. Near the edges the fit misses a point that is left out of it by about 1 meV, on average.", "The bands have a gap of 3.18 eV, against a gap of 2.62 eV in r²SCAN. The 4f electrons of Tb are held in the core. That leaves out their moments, which would scatter the carriers, and their levels, which may lie in the gap and trap them.", "Within 0.3 eV of their top, the valence bands have maxima at Γ (one valley, shared by 2 bands) and at Γ (one valley, 0.27 eV lower).", "These bands leave out spin–orbit coupling, which our DFT code can't give with the PAW files that we made to hold 4f in the core. It would change the coefficient wherever it splits or moves a band's edge, and may well split the holes', which several bands share. In VASP's r²SCAN, the bands have a gap of 2.59 eV with it, and a gap of 2.65 eV without.", "The highest power factor is sought among the dopings of 10¹⁷ to 10²¹ per cm³ that give the coefficient the carriers' own sign, and leave the Fermi level within 0.5 eV of the gap. At 900 K it is still rising at one of those limits."]}, "run_times": {"this_property": ["Our DFT code, r²SCAN single point, 2 runs (4 atoms): 5 s (100 k-points) and 6 s (392 k-points) on 4 vCPUs (AMD EPYC).", "Our DFT code, r²SCAN single point with band energies, 6 runs (4 atoms, 100 k-points): from 5 s (bands at 8 k-points) to 12 s (bands at 149 k-points) on 4 vCPUs (AMD EPYC), summing to 49 s.", "Gaussian-process model of a hybrid's correction to the bands, 3 runs: 1 s each on 4 vCPUs (Intel Xeon), summing to 3 s.", "Our DFT code, HSE06 single point with band energies, 2 runs (4 atoms, 49 k-points, light settings): 67 s (bands at 20 k-points) and 95 s (bands at 28 k-points) on 16 vCPUs (AMD EPYC).", "BoltzTraP2, band interpolation and Boltzmann transport (4 atoms, 4 bands, 284 irreducible k-points): 5 s on 4 vCPUs (Intel Xeon).", "BoltzTraP2, band interpolation and search for valleys (4 atoms, 4 bands, 284 irreducible k-points): 3 s on 4 vCPUs (Intel Xeon).", "Together these used 48 vCPU-minutes."]}}